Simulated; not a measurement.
{"formula": "CuAu6Zn5", "space_group": "Cmmm", "property": "Bader charges", "method": {"name": "r²SCAN, with Bader's analysis of the density", "program": "our DFT code", "known_error": "In our tests on over 100 crystals, our DFT code's and VASP's mean charges of an element differed by 0.01 e in the median, and by about 0.3 e at most, in perchlorates, where our DFT code's match a calculation with all the electrons."}, "notes": ["A Bader charge is not an oxidation state: in a salt it's usually smaller, and in an alloy it also counts how the atoms share the space.", "Our own script averages the atoms' charges, and gives any maximum of the density on a bond between two like atoms of a non-metal or metalloid to those atoms.", "Electrons between the atoms, as in an electride, count as an atom's unless the density has a maximum there.", "The values leave out spin–orbit coupling."], "structure": {"cell": {"a": 4.428, "b": 13.31, "c": 6.274}, "sites": [["Cu", "2a", 0, 0, 0], ["Au", "4l", 0, 0.5, 0.2517], ["Au", "8n", 0, 0.1661, 0.2473], ["Zn", "2d", 0, 0, 0.5], ["Zn", "4i", 0, 0.3365, 0], ["Zn", "4j", 0, 0.3316, 0.5]], "relaxed_in": "r²SCAN", "starting_structure": "a calculated one from the Alexandria database"}, "values": {"mean_charges_e": {"Cu": 0.34, "Au": -0.59, "Zn": 0.63}, "mean_basin_volumes_Å3": {"Cu": 11.3, "Au": 19.6, "Zn": 11.2}}, "ground_state": {"method": "r²SCAN", "program": "our DFT code", "energy_above_hull_meV_per_atom": 5, "magnetic_order": "none"}, "run_times": {"this_property": ["Our DFT code, r²SCAN single point with Bader charges (12 atoms, 480 k-points): 60 s on 4 vCPUs (AMD EPYC)."]}}